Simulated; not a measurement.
{"formula": "NbO(PO4)", "space_group": "Pnma", "property": "infrared spectrum", "method": {"name": "r²SCAN, from the harmonic vibrations at Γ and the Born charges", "program": "dft", "known_error": "In our tests of r²SCAN on 200 measured infrared and Raman lines of 41 crystals, half of the frequencies were within 1.6% and nine in ten within 7%, soft ones worst, but no intensity was compared with a measurement."}, "notes": ["By symmetry, the optical modes are 11Ag + 7B1g + 11B2g + 7B3g, seen in Raman spectra alone; 13B1u + 9B2u + 13B3u, seen in infrared spectra alone; and 10Au, seen in neither.", "Only a few kinds of bond are examined in naming a mode's motion, so it may also stretch others.", "The lines are at their harmonic, transverse frequencies, and a negative one is imaginary. Stability away from Γ wasn't calculated. Intensities are areas, averaged over directions and for a mole of the formula as it's written. A relative one has the largest as 100, and is null where symmetry forbids the line. Brackets give the direction of the field that is absorbed. Only the main shares of the kinetic energy are given.", "The remaining notes are on the crystal's structure and ground state.", "The gap in r²SCAN is typically 20 to 30% too narrow, by our tests."], "caution": "Some of these results are doubtful; see the notes after them.", "values": {"infrared_active_lines": 35, "strongest_line_cm-1": null, "as_calculated_for_the_unstable_structure": {"strongest_line_cm-1": 970, "its_intensity_km_per_mol": 2478, "total_intensity_km_per_mol": 15652, "highest_polar_longitudinal_frequency_cm-1": 1238, "lines": [{"frequency_cm-1": -48, "symmetry": "Au", "relative_intensity": null, "raman_active": false, "kinetic_energy": "O 93%", "motion": "turns PO₄ groups"}, {"frequency_cm-1": -31, "symmetry": "B2u (∥ b)", "relative_intensity": 0, "raman_active": false, "kinetic_energy": "O 96%", "motion": "turns PO₄ groups"}, {"frequency_cm-1": 66, "symmetry": "Au", "relative_intensity": null, "raman_active": false, "kinetic_energy": "Nb 60%, O 31%"}, {"frequency_cm-1": 66, "symmetry": "B2g", "relative_intensity": null, "raman_active": true, "kinetic_energy": "O 86%", "motion": "turns PO₄ groups"}, {"frequency_cm-1": 73, "symmetry": "B1g", "relative_intensity": null, "raman_active": true, "kinetic_energy": "O 100%", "motion": "turns PO₄ groups"}, {"frequency_cm-1": 101, "symmetry": "B3u (∥ a)", "relative_intensity": 0, "raman_active": false, "kinetic_energy": "Nb 54%, O 35%"}, {"frequency_cm-1": 111, "symmetry": "B3g", "relative_intensity": null, "raman_active": true, "kinetic_energy": "O 89%", "motion": "turns PO₄ groups"}, {"frequency_cm-1": 114, "symmetry": "B1g", "relative_intensity": null, "raman_active": true, "kinetic_energy": "O 85%", "motion": "turns PO₄ groups"}, {"frequency_cm-1": 141, "symmetry": "Au", "relative_intensity": null, "raman_active": false, "kinetic_energy": "O 65%, Nb 32%"}, {"frequency_cm-1": 142, "symmetry": "B3g", "relative_intensity": null, "raman_active": true, "kinetic_energy": "O 93%", "motion": "turns PO₄ groups"}, {"frequency_cm-1": 144, "symmetry": "B2u (∥ b)", "relative_intensity": 81, "raman_active": false, "kinetic_energy": "O 57%, Nb 42%"}, {"frequency_cm-1": 147, "symmetry": "Ag", "relative_intensity": null, "raman_active": true, "kinetic_energy": "Nb 68%, P 17%, O 16%"}, {"frequency_cm-1": 157, "symmetry": "Ag", "relative_intensity": null, "raman_active": true, "kinetic_energy": "O 85%, P 15%"}, {"frequency_cm-1": 176, "symmetry": "B2u (∥ b)", "relative_intensity": 0, "raman_active": false, "kinetic_energy": "O 100%"}, {"frequency_cm-1": 178, "symmetry": "Au", "relative_intensity": null, "raman_active": false, "kinetic_energy": "O 99%"}, {"frequency_cm-1": 192, "symmetry": "Au", "relative_intensity": null, "raman_active": false, "kinetic_energy": "O 97%", "motion": "turns PO₄ groups"}, {"frequency_cm-1": 195, "symmetry": "B1u (∥ c)", "relative_intensity": 7, "raman_active": false, "kinetic_energy": "O 67%, Nb 24%", "motion": "shifts PO₄ groups"}, {"frequency_cm-1": 204, "symmetry": "B2u (∥ b)", "relative_intensity": 8, "raman_active": false, "kinetic_energy": "O 89%"}, {"frequency_cm-1": 212, "symmetry": "B2g", "relative_intensity": null, "raman_active": true, "kinetic_energy": "Nb 40%, O 36%, P 24%", "motion": "shifts PO₄ groups"}, {"frequency_cm-1": 217, "symmetry": "B3u (∥ a)", "relative_intensity": 4, "raman_active": false, "kinetic_energy": "O 97%"}, {"frequency_cm-1": 220, "symmetry": "B1u (∥ c)", "relative_intensity": 2, "raman_active": false, "kinetic_energy": "O 70%, Nb 28%"}, {"frequency_cm-1": 220, "symmetry": "B3g", "relative_intensity": null, "raman_active": true, "kinetic_energy": "O 82%"}, {"frequency_cm-1": 235, "symmetry": "Ag", "relative_intensity": null, "raman_active": true, "kinetic_energy": "O 82%"}, {"frequency_cm-1": 248, "symmetry": "B1u (∥ c)", "relative_intensity": 38, "raman_active": false, "kinetic_energy": "O 50%, Nb 49%"}, {"frequency_cm-1": 250, "symmetry": "B1g", "relative_intensity": null, "raman_active": true, "kinetic_energy": "O 85%", "motion": "shifts PO₄ groups"}, {"frequency_cm-1": 256, "symmetry": "B3u (∥ a)", "relative_intensity": 0, "raman_active": false, "kinetic_energy": "O 57%, Nb 39%"}, {"frequency_cm-1": 282, "symmetry": "B2g", "relative_intensity": null, "raman_active": true, "kinetic_energy": "O 61%, Nb 24%", "motion": "shifts PO₄ groups"}, {"frequency_cm-1": 285, "symmetry": "B1u (∥ c)", "relative_intensity": 10, "raman_active": false, "kinetic_energy": "O 88%", "motion": "turns PO₄ groups"}, {"frequency_cm-1": 291, "symmetry": "Au", "relative_intensity": null, "raman_active": false, "kinetic_energy": "O 95%"}, {"frequency_cm-1": 292, "symmetry": "B3u (∥ a)", "relative_intensity": 49, "raman_active": false, "kinetic_energy": "O 59%, Nb 41%"}, {"frequency_cm-1": 294, "symmetry": "B2u (∥ b)", "relative_intensity": 0, "raman_active": false, "kinetic_energy": "O 100%"}, {"frequency_cm-1": 296, "symmetry": "B3u (∥ a)", "relative_intensity": 2, "raman_active": false, "kinetic_energy": "O 94%"}, {"frequency_cm-1": 302, "symmetry": "Ag", "relative_intensity": null, "raman_active": true, "kinetic_energy": "O 63%, Nb 25%", "motion": "shifts PO₄ groups"}, {"frequency_cm-1": 323, "symmetry": "B1g", "relative_intensity": null, "raman_active": true, "kinetic_energy": "Nb 87%"}, {"frequency_cm-1": 333, "symmetry": "B2g", "relative_intensity": null, "raman_active": true, "kinetic_energy": "Nb 54%, O 44%"}, {"frequency_cm-1": 334, "symmetry": "B1u (∥ c)", "relative_intensity": 0, "raman_active": false, "kinetic_energy": "O 94%"}, {"frequency_cm-1": 335, "symmetry": "B3g", "relative_intensity": null, "raman_active": true, "kinetic_energy": "Nb 80%, O 20%"}, {"frequency_cm-1": 352, "symmetry": "B3u (∥ a)", "relative_intensity": 1, "raman_active": false, "kinetic_energy": "O 89%"}, {"frequency_cm-1": 362, "symmetry": "B2u (∥ b)", "relative_intensity": 0, "raman_active": false, "kinetic_energy": "O 100%", "motion": "bends PO₄ groups"}, {"frequency_cm-1": 364, "symmetry": "Ag", "relative_intensity": null, "raman_active": true, "kinetic_energy": "Nb 75%, O 24%"}, {"frequency_cm-1": 365, "symmetry": "B1u (∥ c)", "relative_intensity": 0, "raman_active": false, "kinetic_energy": "O 66%, Nb 23%"}, {"frequency_cm-1": 378, "symmetry": "Au", "relative_intensity": null, "raman_active": false, "kinetic_energy": "O 97%", "motion": "bends PO₄ groups"}, {"frequency_cm-1": 385, "symmetry": "B2g", "relative_intensity": null, "raman_active": true, "kinetic_energy": "O 52%, Nb 37%"}, {"frequency_cm-1": 408, "symmetry": "B3g", "relative_intensity": null, "raman_active": true, "kinetic_energy": "O 96%", "motion": "bends PO₄ groups"}, {"frequency_cm-1": 416, "symmetry": "Ag", "relative_intensity": null, "raman_active": true, "kinetic_energy": "O 93%", "motion": "bends PO₄ groups"}, {"frequency_cm-1": 418, "symmetry": "B3u (∥ a)", "relative_intensity": 0, "raman_active": false, "kinetic_energy": "O 98%", "motion": "bends PO₄ groups"}, {"frequency_cm-1": 420, "symmetry": "B1g", "relative_intensity": null, "raman_active": true, "kinetic_energy": "O 100%", "motion": "bends PO₄ groups"}, {"frequency_cm-1": 424, "symmetry": "B1u (∥ c)", "relative_intensity": 0, "raman_active": false, "kinetic_energy": "O 95%"}, {"frequency_cm-1": 432, "symmetry": "B2g", "relative_intensity": null, "raman_active": true, "kinetic_energy": "O 76%, Nb 23%", "motion": "bends PO₄ groups"}, {"frequency_cm-1": 516, "symmetry": "Au", "relative_intensity": null, "raman_active": false, "kinetic_energy": "O 100%", "motion": "stretches Nb–O"}, {"frequency_cm-1": 521, "symmetry": "B2u (∥ b)", "relative_intensity": 65, "raman_active": false, "kinetic_energy": "O 99%", "motion": "stretches Nb–O"}, {"frequency_cm-1": 575, "symmetry": "Ag", "relative_intensity": null, "raman_active": true, "kinetic_energy": "O 56%, P 43%", "motion": "bends PO₄ groups"}, {"frequency_cm-1": 580, "symmetry": "B3u (∥ a)", "relative_intensity": 0, "raman_active": false, "kinetic_energy": "O 50%, P 45%", "motion": "bends PO₄ groups"}, {"frequency_cm-1": 581, "symmetry": "B2u (∥ b)", "relative_intensity": 1, "raman_active": false, "kinetic_energy": "O 58%, P 40%", "motion": "bends PO₄ groups"}, {"frequency_cm-1": 588, "symmetry": "B3g", "relative_intensity": null, "raman_active": true, "kinetic_energy": "O 59%, P 36%", "motion": "bends PO₄ groups"}, {"frequency_cm-1": 588, "symmetry": "B1u (∥ c)", "relative_intensity": 2, "raman_active": false, "kinetic_energy": "O 51%, P 48%", "motion": "bends PO₄ groups"}, {"frequency_cm-1": 589, "symmetry": "Au", "relative_intensity": null, "raman_active": false, "kinetic_energy": "O 61%, P 37%", "motion": "bends PO₄ groups"}, {"frequency_cm-1": 590, "symmetry": "B2g", "relative_intensity": null, "raman_active": true, "kinetic_energy": "O 54%, P 40%", "motion": "bends PO₄ groups"}, {"frequency_cm-1": 596, "symmetry": "B1g", "relative_intensity": null, "raman_active": true, "kinetic_energy": "O 61%, P 33%", "motion": "bends PO₄ groups"}, {"frequency_cm-1": 599, "symmetry": "B1u (∥ c)", "relative_intensity": 0, "raman_active": false, "kinetic_energy": "O 56%, P 35%", "motion": "bends PO₄ groups"}, {"frequency_cm-1": 607, "symmetry": "B2g", "relative_intensity": null, "raman_active": true, "kinetic_energy": "O 60%, P 37%", "motion": "bends PO₄ groups"}, {"frequency_cm-1": 614, "symmetry": "Ag", "relative_intensity": null, "raman_active": true, "kinetic_energy": "O 54%, P 36%", "motion": "bends PO₄ groups"}, {"frequency_cm-1": 618, "symmetry": "B3u (∥ a)", "relative_intensity": 0, "raman_active": false, "kinetic_energy": "O 58%, P 34%", "motion": "bends PO₄ groups"}, {"frequency_cm-1": 766, "symmetry": "B3u (∥ a)", "relative_intensity": 30, "raman_active": false, "kinetic_energy": "O 86%", "motion": "stretches Nb–O"}, {"frequency_cm-1": 790, "symmetry": "B1u (∥ c)", "relative_intensity": 80, "raman_active": false, "kinetic_energy": "O 85%", "motion": "stretches Nb–O"}, {"frequency_cm-1": 969, "symmetry": "Ag", "relative_intensity": null, "raman_active": true, "kinetic_energy": "O 63%, P 37%", "motion": "stretches P–O antisymmetrically"}, {"frequency_cm-1": 970, "symmetry": "B3u (∥ a)", "relative_intensity": 100, "raman_active": false, "kinetic_energy": "O 64%, P 36%", "motion": "stretches P–O antisymmetrically"}, {"frequency_cm-1": 980, "symmetry": "B1u (∥ c)", "relative_intensity": 44, "raman_active": false, "kinetic_energy": "O 66%, P 34%", "motion": "stretches P–O antisymmetrically"}, {"frequency_cm-1": 1001, "symmetry": "B2g", "relative_intensity": null, "raman_active": true, "kinetic_energy": "O 64%, P 36%", "motion": "stretches P–O antisymmetrically"}, {"frequency_cm-1": 1006, "symmetry": "Ag", "relative_intensity": null, "raman_active": true, "kinetic_energy": "O 65%, P 34%", "motion": "stretches P–O antisymmetrically"}, {"frequency_cm-1": 1023, "symmetry": "B2u (∥ b)", "relative_intensity": 81, "raman_active": false, "kinetic_energy": "O 62%, P 38%", "motion": "stretches P–O antisymmetrically"}, {"frequency_cm-1": 1025, "symmetry": "Au", "relative_intensity": null, "raman_active": false, "kinetic_energy": "O 62%, P 38%", "motion": "stretches P–O antisymmetrically"}, {"frequency_cm-1": 1027, "symmetry": "B3g", "relative_intensity": null, "raman_active": true, "kinetic_energy": "O 61%, P 39%", "motion": "stretches P–O antisymmetrically"}, {"frequency_cm-1": 1029, "symmetry": "B1g", "relative_intensity": null, "raman_active": true, "kinetic_energy": "O 60%, P 39%", "motion": "stretches P–O antisymmetrically"}, {"frequency_cm-1": 1088, "symmetry": "B3u (∥ a)", "relative_intensity": 0, "raman_active": false, "kinetic_energy": "O 100%", "motion": "stretches P–O symmetrically"}, {"frequency_cm-1": 1096, "symmetry": "B2g", "relative_intensity": null, "raman_active": true, "kinetic_energy": "O 98%", "motion": "stretches P–O symmetrically"}, {"frequency_cm-1": 1101, "symmetry": "B1u (∥ c)", "relative_intensity": 0, "raman_active": false, "kinetic_energy": "O 95%", "motion": "stretches P–O symmetrically"}, {"frequency_cm-1": 1120, "symmetry": "Ag", "relative_intensity": null, "raman_active": true, "kinetic_energy": "O 99%", "motion": "stretches P–O symmetrically"}, {"frequency_cm-1": 1164, "symmetry": "B1u (∥ c)", "relative_intensity": 18, "raman_active": false, "kinetic_energy": "O 78%, P 21%", "motion": "stretches P–O antisymmetrically"}, {"frequency_cm-1": 1186, "symmetry": "B3u (∥ a)", "relative_intensity": 4, "raman_active": false, "kinetic_energy": "O 75%, P 24%", "motion": "stretches P–O antisymmetrically"}, {"frequency_cm-1": 1219, "symmetry": "B2g", "relative_intensity": null, "raman_active": true, "kinetic_energy": "O 69%, P 31%", "motion": "stretches P–O antisymmetrically"}]}}, "structure": {"cell": {"a": 11.337, "b": 5.373, "c": 6.725}, "sites": [["Nb", "4c", 0.0624, 0.25, 0.1679], ["P", "4c", 0.3461, 0.25, 0.9726], ["O", "4a", 0, 0, 0], ["O", "4c", 0.2148, 0.25, 0.0286], ["O", "4c", 0.4179, 0.25, 0.1659], ["O", "8d", 0.1273, 0.5158, 0.3537]], "relaxed_in": "r²SCAN", "starting_structure": "a measured one from the Crystallography Open Database"}, "ground_state": {"method": "r²SCAN", "program": "dft", "energy_above_hull_meV_per_atom": 0, "magnetic_order": "none"}, "notes_on_the_results": {"notes": ["The second strongest line, at 144 cm⁻¹, is 81% as strong as the strongest, so a small error could make them change places. No line or strength counts as a value, since the structure is unstable.", "The Born charges, as means over directions and each element's atoms, are 8.05 for Nb, 5.31 for P and −2.67 for O. A line's dipole needn't follow from the mean Born charges, since their principal values run from −7.69 to −0.94 for O.", "An imaginary frequency means that in r²SCAN the crystal would distort along that vibration. Moving the atoms along the vibration at 48i cm⁻¹ would lower the space group to P2_12_12_1."]}, "run_times": {"this_property": ["r²SCAN DFPT Γ-point phonons, permittivity and Born charges with their ground state (28 atoms, 40 k-points, further k-points of its own for the field's response): 2.4 min on 16 vCPUs (AMD EPYC)."]}}